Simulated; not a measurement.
{"what": "Modifying a surface, as before an etch: added HCl, on 4H-SiC(000-1), with one H on each top C atom", "coverage": "3 HCl molecules in the cell, which is 3.1 per nm², or 1/4 for each (1×1) cell of the unreconstructed face", "series": "The coverage changes, through 1, 2, 3, 4 and 6 in the cell.", "method": "Plane-wave PAW DFT in our DFT code, with a smooth cutoff centred on 570 eV, a Γ-centred 3×3 mesh, a dipole correction, and Gaussian smearing of 0.02 eV, extrapolated to zero. Slabs and gases were relaxed in r²SCAN+rVV10. RPBE, rev-vdW-DF2 and HSE06 are single points on the r²SCAN+rVV10 structures and lattice, and of those only rev-vdW-DF2 has dispersion. The cell keeps the untreated lattice, so a modified layer can be strained. Energies have no zero-point, thermal or spin–orbit terms, and none is a barrier. Each slab's energy had a search for lower electronic states, spin-polarised ones included (a lighter one in HSE06). Each gas is the lowest of a few shapes, in each functional's own lowest spin, which needn't be the measured ground state.", "starting_surface": "C₄₈H₂₄Si₄₈, over 98.3 Å². The slab was cut from the bulk crystal, with 4 bilayers and an H-capped back. The lowest bilayer and its H are held. It ends on a hexagonally stacked bilayer, which is one of this polytype's two sorts of terrace.", "search": "Basin hopping with short anneals, on the learned potentials PET-MAD-XS and PET-MAD-S (1.6), which have no spin, tried 7,435 structures, with the added atoms on the surface, in its bonds and beneath it. From the lowest, 400 more were tried on another learned potential. The lowest structures at a lower coverage (repeated at other sites), at a neighbouring coverage (after a further search) and with other added elements were also tried here, first on a learned potential. The structure shown was missed by this coverage's own search, and found by a further search from a neighbouring coverage's lowest. The surface's own atoms could move, but none was added or lost. A structure didn't count if a molecule had come off (but for a hydride that hydrogen bonds hold), if two like added atoms had bonded, if one lay among the held atoms, or if it stood over 6 Å above the starting top. DFT calculated 22 of them and relaxed 9, with PET-MAD-S choosing the optimiser's steps. The lowest in this cell needn't be the real surface's form, nor one that it can reach.", "known_errors": "This kind's check against measurements passed for structures, and missed for energies and levels. In r²SCAN+rVV10, 25 bond lengths of adatoms on metals, Si and Ge were off by a mean 1.3% (0.03 Å), and the commonest site was right in all 30 layers, though for I on Ni(100) the lowest structure was a rebuilt one, and not the measured overlayer. It overbound H, O, Cl and I on metals by a mean 12% of the bond to the free atom (0.41 eV in 14 cases, against a mark of 8%), and by 28% in the four with a halogen. On those 14, rev-vdW-DF2 erred by 12% and RPBE by 5%. They take the lowest calculated coverage, which can be below the measured one. In r²SCAN+rVV10, eight changes of a work function, ionisation energy or electron affinity were off by a mean 38% (0.51 eV, against a mark of 25%), and 11 of 12 measured signs were right. The largest error was 87% (2.6 eV), for O on diamond, where the search found a rebuilt layer that the real surface needn't have. No binding energy was checked on a semiconductor. Against nine measured enthalpies of reactions among main-group gases, the bare electronic energies were off by a mean 2% (0.16 eV) in r²SCAN+rVV10, 8% in RPBE, 5% in rev-vdW-DF2 and 2% in HSE06. Against four of tungsten's fluorides, which also lack spin–orbit coupling, r²SCAN+rVV10 overbound by a mean 7% (0.9 eV). Removal energies haven't been checked against measurements, and aren't etch rates. They can jump by several eV between coverages, with how well the hole heals. Of about 1,600 whose remaining atoms another calculation also reached, a fifth were over 10% lower with the rest in its lowest known form. RPBE's removal energies can be far below the others'. In one test each on Si, TiN and HfO₂, relaxing the slabs in RPBE at its own volume raised them by 1, 5 and 19% (up to 0.65 eV), which closed under a fifth of that difference. A second search, twice as hard and from another seed, ended over 0.05 eV a cell above or below the first in 3 of 78 plain overlayers, and in 33 of 76 rebuilt layers. Those 33 differed by a median 3% of the mean reaction energy (0.04 eV), and four by over 10%. On the same structures and one k-point, VASP differed from our DFT code by a mean 0.7% in both 173 reaction energies (0.01 eV) and 100 removal energies (0.03 eV). Lower structures can still have been missed. A rebuilt layer's shift of levels depends on the structure that its search ended in, which all the methods share. In 76 such layers a second search moved it by a mean 22% (0.24 eV) in r²SCAN+rVV10, and by up to 2 eV, with a change of sign. It moved 78 plain overlayers' shifts by a mean 4%, and seven of those by 0.05 to 0.5 eV.", "lowest_structure_in_r²SCAN+rVV10": "Back bonds broken in the cell: 3. Added atoms that lie beneath a neighbour: 0. Atoms other than H, N, O, S and halogens that lie over 1.2 Å from the starting places that they best match: 1 Si (up to 3.4 Å; 1 lifted by over 1.5 Å, and at most 2.8). Still whole: 0 of the 3 HCl.", "reaction_energies_eV (negative is downhill)": [{"reaction": "HCl(g) → HCl(surface, split or whole)", "mean_from_the_starting_surface": {"r²SCAN+rVV10": -0.74, "RPBE": -0.25, "rev-vdW-DF2": -0.64, "HSE06": -0.48}, "methods_on_its_sign": "they agree", "mean_from_2_to_3_in_the_cell": {"r²SCAN+rVV10": -1.26, "RPBE": -0.64, "rev-vdW-DF2": -1.11, "HSE06": -1.06}}], "taking_off_an_atom": {"about": "The energy to take one atom of the surface into the gas, alone or with ligands from within 5 Å. PET-MAD-S ranked up to 12 unlike atoms that have enough within that reach, mostly with only their own and the nearest others, and DFT relaxed what the easiest of those left behind. That had no further search, so each value is an upper bound on its reaction's energy in this cell. A lone atom was taken from a modified site. Bonds and moves are net changes, since a like atom can drop into the hole. Only these products were tried.", "from_this_surface": [{"leaves_as": "SiCl₃(g)", "its_unpaired_electrons_in_r²SCAN+rVV10": 1, "energy_eV": {"r²SCAN+rVV10": 3.56, "RPBE": 2.41, "rev-vdW-DF2": 3.55, "HSE06": 3.14}, "methods_on_the_sign": "they agree", "bonds_cut": {"C–Si": 1}, "its_ligands": "It had 3 of its 3 ligands already.", "atoms_tried": 1, "largest_move_of_the_rest_Å": 1.13}], "from_the_starting_surface": [{"leaves_as": "Si(g)", "its_unpaired_electrons_in_r²SCAN+rVV10": 2, "energy_eV": {"r²SCAN+rVV10": 12.43, "RPBE": 11.65, "rev-vdW-DF2": 12.36, "HSE06": 12.65}, "methods_on_the_sign": "they agree", "bonds_cut": {"C–Si": 4}, "atoms_tried": 1, "largest_move_of_the_rest_Å": 0.59, "with_the_rest_in_its_lowest_known_form": {"about": "Another calculation reached a lower structure of the remaining atoms, by taking SiH₄ off the surface with added H (4 in the cell). Getting there from this one may take several hops, which weren't calculated.", "energy_eV": {"r²SCAN+rVV10": 11.87, "RPBE": 10.19, "rev-vdW-DF2": 10.94, "HSE06": 11.71}}}]}, "the_modified_layer": {"about": "All in r²SCAN+rVV10, as means over each group. For the surface's own atoms, two numbers are the values before and after the modification. Bonds are judged by distance. A back bond joins two of the starting surface's atoms, other than H and terminal groups, and counts as broken once it's 25% longer or another atom has gone into it. ICOHP (more negative for a stronger covalent bond, and not a bond energy) and the bond order ICOBI come from our DFT code's own, still provisional projection, and compare only between bonds of the same elements. Bader's charges are left out where their basins are in doubt. Löwdin's depend on the projection, and show only trends.", "added_atoms": [{"atoms": "3 Cl, bonded to 1 Si", "height_over_those_Å": 0.87, "Bader_charge_e": -0.77, "Löwdin_charge_e": -0.23, "Cl–Si": {"length_Å": 2.059, "ICOHP_eV": -7.29, "ICOBI": 0.87}}, {"atoms": "3 H, bonded to 1 C", "height_over_those_Å": 0.43, "Bader_charge_e": -0.02, "Löwdin_charge_e": 0.16, "H–C": {"length_Å": 1.082, "ICOHP_eV": -9.25, "ICOBI": 0.91}}], "lowest_and_highest_added_atom_over_the_starting_top_Å": [-2.58, 1.96], "mean_distance_to_the_nearest_like_added_atom_Å": {"H": 1.76, "Cl": 3.22}, "the_surface's_atoms": [{"atoms": "3 C, bonded to 1 H of the added atoms", "rise_Å": 0.11, "Bader_charge_e": [-2.42, -1.7], "change_of_Löwdin_charge_e": 0.1, "back_bonds_an_atom": {"before": 3.3, "kept": 2.3, "broken": 1.0}, "kept_back_bonds": {"to": "Si", "length_Å": [1.877, 1.865], "ICOHP_eV": [-7.24, -7.39], "ICOBI": [0.835, 0.847]}}, {"atoms": "1 lifted Si, bonded to 3 Cl of the added atoms", "rise_Å": 2.76, "Bader_charge_e": [2.91, 2.95], "change_of_Löwdin_charge_e": 0.02, "back_bonds_an_atom": {"before": 4.0, "kept": 1.0, "broken": 3.0}, "kept_back_bonds": {"to": "C", "length_Å": [1.873, 1.844], "ICOHP_eV": [-7.27, -7.4], "ICOBI": [0.843, 0.906]}}], "broken_back_bonds_in_the_cell": 3}, "levels_eV": {"about": "The edges are the highest filled and lowest empty levels on the mesh, from the vacuum over the top face. The whole slab's are often states of its untreated back, so the upper half's take only levels with a third or more of their weight above about the starting slab's middle, and can jump by 1 eV or more as a level crosses that share. They are a thin slab's, which may be surface states, and aren't the bulk's ionisation energy or electron affinity.", "edges": {"r²SCAN+rVV10": {"before": {"whole_slab": [-4.09, -1.16], "upper_half": [-4.09, -1.16]}, "after": {"whole_slab": [-4.99, -2.06], "upper_half": [-4.99, -2.06]}}, "HSE06": {"before": {"whole_slab": [-4.46, -0.96], "upper_half": [-4.46, -0.96]}, "after": {"whole_slab": [-5.38, -1.89], "upper_half": [-5.38, -1.89]}}}, "rise_of_the_vacuum_level_over_the_held_atoms'_potential": {"r²SCAN+rVV10": 0.89, "RPBE": 0.88, "rev-vdW-DF2": 0.85, "HSE06": 0.92}}, "other_structures": {"others_that_r²SCAN+rVV10_relaxed_to_within_0.01_to_0.2_eV_a_cell": 0, "some_with_other_sites_or_bonds (which needn't be the next lowest)": [{"r²SCAN+rVV10_energy_above_this_one_eV_a_cell": 0.83, "added_atoms": "2 Cl bonded to 1 Si; 2 H bonded to 1 C; 1 Cl bonded to 1 H; 1 H bonded to 1 Cl. Broken bonds of the surface's own: 14. New ones: 12."}]}, "structure": {"about": "Relaxed in r²SCAN+rVV10, in Cartesian Å, and without its 60 deepest atoms.", "cell": [[10.652, 0.0, 0.0], [-5.326, 9.225, 0.0], [0.0, 0.0, 30.0]], "added": ["Cl -2.14 6.15 14.70", "Cl 0.67 4.54 14.67", "Cl 0.68 7.75 14.67", "H 2.27 5.33 11.95", "H 2.27 6.97 11.94", "H 1.80 6.15 10.16"], "others": ["Si -0.29 6.15 13.81", "H 2.99 4.05 12.87", "H 2.98 8.24 12.87", "H 5.32 6.15 12.74", "H 5.32 0.06 12.73", "H 0.00 3.01 12.73", "H 7.99 1.58 12.72", "H 2.66 1.50 12.72", "H 7.89 4.57 12.72", "H -2.76 7.73 12.72", "H 0.03 0.03 12.72", "H 5.36 3.05 12.72", "C -0.24 6.15 11.96", "C 2.79 4.39 11.85", "C 2.79 7.90 11.84", "H 0.83 6.15 11.79", "C 5.31 6.15 11.64", "C 5.32 0.00 11.63", "C 0.00 3.07 11.63", "C 7.94 4.60 11.62", "C -2.71 7.70 11.62", "C 7.99 1.57 11.62", "C 2.67 1.51 11.62", "C 5.34 3.05 11.62", "C 0.02 0.02 11.62", "Si -0.93 4.59 11.10", "Si -0.93 7.71 11.10", "Si 1.78 3.05 11.06", "Si 7.10 0.03 11.06", "Si 4.46 4.59 11.05", "Si 4.46 7.71 11.05", "Si 7.08 6.15 11.04", "Si 4.44 1.53 11.02", "Si 9.76 1.54 11.02", "Si 7.09 3.07 11.01", "Si 1.77 0.01 11.01", "C -0.89 7.67 9.20", "C -0.89 4.63 9.20", "C 1.78 3.08 9.16", "C 1.78 9.22 9.16", "C 4.44 4.61 9.16", "C 4.44 7.69 9.16", "C 7.09 6.15 9.15", "C 4.44 1.54 9.14", "C 9.76 1.54 9.14", "C 7.10 3.07 9.13", "C 1.77 0.00 9.13", "C 1.78 6.15 9.07", "Si 0.00 3.08 8.54", "Si 0.00 9.22 8.54", "Si -0.01 6.15 8.53", "Si -2.66 4.62 8.53", "Si -2.66 7.68 8.53", "Si 5.32 6.15 8.53", "Si 2.67 7.70 8.52", "Si 2.67 4.60 8.52", "Si 2.66 1.54 8.52", "Si 7.99 1.54 8.52", "Si 5.32 3.07 8.52", "Si 10.65 0.00 8.51"]}, "run_times": ["r²SCAN+rVV10 relaxation of the starting surface in our DFT code, with other functionals' single points (120 atoms): 1,054 s on 16 vCPUs (Intel Xeon).", "r²SCAN+rVV10 relaxations of a gas in our DFT code, with other functionals' single points, 3 runs (1 to 4 atoms): 291 to 470 s each on 8 vCPUs (AMD EPYC).", "relaxations with the treatment undone, on the learned potential PET-MAD-S (1.6): 37 s on 16 vCPUs (Intel Xeon 6975P-C).", "r²SCAN+rVV10 relaxations of the surfaces that products leave behind, in our DFT code, with other functionals' single points, 2 runs (119 to 122 atoms): 1,074 to 2,658 s each on 16 vCPUs (Intel Xeon, Intel Xeon 6975P-C).", "HSE06 single points in our DFT code, from r²SCAN+rVV10's states, 2 runs (120 to 126 atoms): 54 to 56 s each on one H100.", "basin hopping on the learned potentials PET-MAD-XS and PET-MAD-S (1.6), 4 runs (126 atoms): 1,367 to 1,852 s each on 16 vCPUs (AMD EPYC, Intel Xeon).", "random changes to structures, with no calculation, 2 runs: 8 to 9 s each on 4 vCPUs (AMD EPYC).", "relaxations with a learned potential, and not DFT, 5 runs (126 atoms): 1 to 26 s each on one shared H100.", "r²SCAN+rVV10 relaxations of a coverage's candidates in our DFT code, with other functionals' single points, 2 runs (126 atoms): 478 to 1,300 s each on 16 vCPUs (AMD EPYC)."]}